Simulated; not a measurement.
{"formula": "Zn2SiO4", "space_group": "I-42d", "property": "point defect", "of": {"defect": "P on Si's site"}, "method": {"name": "HSE06 supercell at one k-point, with the atoms held where r²SCAN left them after a search in PBEsol, and corrected for its size", "program": "VASP 6.6.1, with our DFT code for the band gap and the permittivities, and pydefect 0.10.1 for the correction", "known_error": "Twenty donors' levels were 0.13 eV from measured ones on average, but the eight deeper than 0.1 eV were 0.3 off and the worst 1.2."}, "notes": ["Charges from +1 to −1 were calculated, in a supercell of 56 atoms whose images lie 9.5 Å apart. There, at one mean-value k-point, away from Γ, VASP relaxed nine defect structures with PBEsol, and then, with r²SCAN, the best at each charge that the defect held. A relaxation stops, often at its first step in the second functional, once it is predicted to gain under 4 meV more in the first or 8 meV in the second, and that gain is counted. One that runs out of steps may have up to 50 meV left. The size correction (after Kumagai and Oba) uses a static permittivity of 8.8 to 9.0 by axis.", "Only the nearest neighbours are listed, so longer bonds may be left out.", "The remaining notes are on the crystal's structure and ground state.", "The measured crystal that matches it was made under high pressure, and may be only metastable at normal pressure.", "A real form can lie above another if it is made at high pressure or temperature. DFT can also misrank two forms, as r²SCAN puts rutile above anatase, and hcp Co above bcc.", "The gap in r²SCAN is typically 20 to 30% too narrow, by our tests."], "caution": "Some of these results are doubtful; see the notes after them.", "structure": {"cell": {"a": 7.013, "c": 6.441}, "sites": [["Zn", "8d", 0.3438, 0.25, 0.125], ["Si", "4a", 0, 0, 0], ["O", "16e", 0.0151, 0.693, 0.3921]], "relaxed_in": "r²SCAN", "starting_structure": "a measured one from the Crystallography Open Database"}, "values": {"host_band_gap_eV": 4.74, "stable_charges": [1, 0], "transition_levels": [{"charges": "+1/0", "above_valence_band_eV": 4.67, "below_conduction_band_eV": 0.06, "kind": "shallow donor"}]}, "ground_state": {"method": "r²SCAN", "program": "our DFT code", "energy_above_hull_meV_per_atom": 16, "magnetic_order": "none"}, "notes_on_the_results": {"notes": ["VASP then ran HSE06 on two of the defect's structures and on the perfect cell, with the atoms held. Those are the states that were stable in r²SCAN or might become so, and the hybrid hasn't tested any other charge. The valence-band top is the perfect cell's highest level, moved by r²SCAN's step from its k-point to the true top, and the gap of 4.7 eV is HSE06's by our DFT code.", "As the Fermi level rises through the gap, the defect's charge goes from +1 to 0. (+1/0) is shallow: no deeper state of its electron was found, and a hydrogen-like model with a calculated band mass of 0.36 free-electron masses binds it by roughly 0.061 eV. No negative state was found to be stable in the gap.", "Counting from the valence-band top, the study from r²SCAN's energies, in the same gap, has (+1/0) shallow, about 0.061 eV from the conduction-band bottom by a hydrogen-like model.", "At a charge of +1, it has 4 O at 1.55 Å, where Si had 4 O at 1.64 Å.", "In HSE06 some of the charge is in a band at a charge of 0, so that state is left out.", "These further numbers aren't settled. A state at a charge of 0 isn't counted, since some of the charge is in a band. If it is counted, then by HSE06's own states, at +1 and 0, (+1/0) lies 0.26 eV inside the conduction band. The energy of so spread an electron depends on the cell. At its one k-point, the perfect crystal's lowest empty level lies 0.81 eV above the conduction-band bottom, and the electron gains up to 0.21 eV by exchange with itself.", "A shallow level's depth isn't the hybrid's own, since the model takes its mass and permittivity from the study in r²SCAN. HSE06 often makes so wide a gap too narrow, by a few tenths of an eV or, in the widest, by over 2 eV, so levels may lie further from one edge or both than is given, and one just inside the true gap may be missed.", "The remaining notes are on the crystal's structure and ground state.", "The crystal lies 16 meV per atom above another structure of this formula, a measured one (COD 9007627) in space group R-3."]}, "run_times": {"this_property": ["Our DFT code, r²SCAN single point (14 atoms, 4×4×4 k-mesh): 8 s on 4 vCPUs (AMD EPYC).", "Our DFT code, HSE06 single point with band energies (14 atoms, 32 k-points, bands at 1 k-point): 18 s on 16 vCPUs (AMD EPYC).", "Our DFT code, r²SCAN single point with band energies (14 atoms, 5×5×5 k-mesh, bands at 4 k-points): 11 s on 4 vCPUs (AMD EPYC).", "Our DFT code, r²SCAN DFPT Γ-point phonons, permittivity and Born charges with their ground state (14 atoms, 4×4×4 k-mesh, further k-points of its own for the field's response): 22 s on 16 vCPUs (AMD EPYC).", "pydefect, finite-size charge corrections, 9 runs: 2 to 3 s each on 4 vCPUs (Intel Xeon), summing to 22 s.", "Its runs, timed or not, include those on the perfect crystal, and the semilocal search for the defect's structures."]}}